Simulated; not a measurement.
{"formula": "ZnBe3O4", "space_group": "I-42m", "property": "spin–orbit splittings at the band edges", "method": {"name": "r²SCAN with spin–orbit coupling", "program": "dft", "known_error": "In our tests on 11 semiconductors with no atom heavier than tellurium, r²SCAN's split-off energies were typically 5% under the measured ones (in Carrier and Wei, arXiv:cond-mat/0403409), while its gaps are usually too narrow, and its spin splittings have had only one test against measurement (Sakano et al., arXiv:1205.3005)."}, "notes": ["The bands, and so the gap, were made self-consistent with spin–orbit coupling, with no atom moved.", "The remaining notes are on the crystal's structure and ground state.", "The gap in r²SCAN is typically 20 to 30% too narrow, by our tests."], "structure": {"cell": {"a": 4.021, "c": 7.839}, "sites": [["Zn", "2a", 0, 0, 0], ["Be", "2b", 0, 0, 0.5], ["Be", "4d", 0, 0.5, 0.25], ["O", "8i", 0.2209, 0.2209, 0.3631]], "relaxed_in": "r²SCAN", "starting_structure": "a calculated one from the Materials Project"}, "values": {"r²SCAN_gap_without_the_coupling_eV": 5.16, "r²SCAN_gap_with_the_coupling_eV": 5.16, "valence_top_at": "Γ", "conduction_bottom_at": "Γ", "valence_spin_splitting_meV": 0, "conduction_spin_splitting_meV": 0, "conduction_spin_splitting_coefficient_α_eV_Å": "under 0.05"}, "ground_state": {"method": "r²SCAN", "program": "dft", "energy_above_hull_meV_per_atom": 83, "magnetic_order": "none"}, "notes_on_the_results": {"notes": ["Without the coupling, neither edge is a threefold level that lies clear of the other bands, so no split-off energy is given.", "Spins at the valence edge: the band's two branches lie within 1 meV of each other. At Γ the level is fourfold, or nearly, so no one linear coefficient describes it.", "Spins at the conduction edge: the band's two branches lie within 1 meV of each other. Near Γ they have no splitting that is linear in k, or one with a coefficient under 0.05 eV Å."]}, "run_times": {"this_property": ["r²SCAN+SOC single point with band energies (8 atoms, 128 k-points, with a search for the band edges over many further k-points): 10 s on 16 vCPUs (AMD EPYC)."]}}